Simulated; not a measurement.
{"formula": "Ni3Al7", "space_group": "Im-3m", "property": "Bader charges", "method": {"name": "r²SCAN, with Bader's analysis of the density", "program": "our DFT code", "known_error": "In our tests on over 100 crystals, our DFT code's and VASP's mean charges of an element differed by 0.01 e in the median, and by about 0.3 e at most, in perchlorates, where our DFT code's match a calculation with all the electrons."}, "notes": ["Sites are numbered by element in the order of the structure's list, and are given only where an element's atoms differ by 0.05 e or more.", "A Bader charge is not an oxidation state: in a salt it's usually smaller, and in an alloy it also counts how the atoms share the space.", "Our own script averages the atoms' charges, and gives any maximum of the density on a bond between two like atoms of a non-metal or metalloid to those atoms.", "Electrons between the atoms, as in an electride, count as an atom's unless the density has a maximum there."], "values": {"mean_charges_e": {"Ni": -3.45, "Al": 1.48}, "charges_of_unlike_sites_e": {"Al1": 1.67, "Al2": 1.33}, "mean_basin_volumes_Å3": {"Ni": 26.5, "Al": 9.1}}, "structure": {"cell": {"a": 8.31}, "sites": [["Ni", "12e", 0.3488, 0, 0], ["Al", "12d", 0.25, 0, 0.5], ["Al", "16f", 0.1598, 0.1598, 0.1598]], "relaxed_in": "r²SCAN", "starting_structure": "a calculated one from the Alexandria database"}, "ground_state": {"method": "r²SCAN", "program": "our DFT code", "energy_above_hull_meV_per_atom": 34, "magnetic_order": "none"}, "run_times": {"this_property": ["Our DFT code, r²SCAN single point with Bader charges (20 atoms, 7×7×7 k-mesh): 44 s on 4 vCPUs (AMD EPYC)."]}}